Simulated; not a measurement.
{"formula": "TlCuPO4", "space_group": "C2/c", "property": "electric field gradients and quadrupole couplings", "method": {"name": "r²SCAN+U (U = 3 eV on Cu)", "program": "dft", "known_error": "In our tests on 74 crystals, none a known magnet or with a U, 83 quadrupole couplings lay typically 10% from the measured ones, but small ones can be far off, and in four salts with nearly degenerate d orbitals Fe's Mössbauer splittings were mostly 1.6 to 3 times too large."}, "notes": ["The gradients are for atoms at rest. Vzz is the tensor's principal value of largest size. A coupling is the size of eQVzz/h, for the isotope's tabulated quadrupole moment Q (Stone, IAEA, INDC(NDS)-0833, 2021). A site's number counts its element's sites in the structure's order.", "Spin–orbit coupling is left out, which can move the gradients at and beside Tl. In our tests it moved some heavy elements' by next to nothing, and Bi's in Bi₂Se₃ by over half.", "We haven't compared a gradient at Tl with measurement, so the known error doesn't cover it.", "The gradients are those of the magnetic state, whose order, uneven filling of the orbitals or slight distortion can give a site a gradient or an asymmetry that the structure's symmetry forbids. Where it makes a site's atoms differ, the largest is given. An NQR line leaves out the hyperfine field of that order, which would split it.", "The remaining notes are on the crystal's structure and ground state.", "In our tests on ten oxides and oxychlorides of divalent Cu, the gap in r²SCAN with a U missed measured ones by 0.4 eV on average, and was from 1.0 too narrow to 0.4 too wide.", "r²SCAN+U can choose the wrong magnetic order, or give one to a crystal that really has none.", "Where Cu is beyond divalent, the gap and the moments can be false: r²SCAN with a U gave both to LaCuO₃, whose films are paramagnetic metals (Wang et al., arXiv:2504.07369, 2025)."], "caution": "Some of these results are doubtful; see the notes after them.", "structure": {"cell": {"a": 6.736, "b": 6.96, "c": 17.918, "beta": 93.41}, "sites": [["Tl", "8f", 0.0078, 0.2054, 0.4381], ["Cu", "8f", 0.2484, 0.0771, 0.7494], ["P", "8f", 0.0317, 0.3275, 0.8539], ["O", "8f", 0.0913, 0.1429, 0.6603], ["O", "8f", 0.0919, 0.4875, 0.1618], ["O", "8f", 0.1258, 0.333, 0.9325], ["O", "8f", 0.1994, 0.3268, 0.7951]], "relaxed_in": "r²SCAN+U (U = 3 eV on Cu)", "starting_structure": "a calculated one from the Materials Project"}, "values": {"sites": {"Tl": {"Vzz_1e21_V_per_m2": -10.1, "asymmetry": 0.58}, "Cu": {"Vzz_1e21_V_per_m2": -8.89, "asymmetry": 0.32, "Vzz_axis": "at 89° to its shortest bond (to O)", "isotope": "63Cu", "quadrupole_coupling_size_MHz": 47.3, "highest_NQR_line_MHz": 24.0}, "P": {"Vzz_1e21_V_per_m2": -3.12, "asymmetry": 0.92}, "O1": {"Vzz_1e21_V_per_m2": 9.03, "asymmetry": 0.28, "isotope": "17O", "quadrupole_coupling_size_MHz": 5.59, "highest_NQR_line_MHz": 1.65}, "O2": {"Vzz_1e21_V_per_m2": 8.81, "asymmetry": 0.4, "isotope": "17O", "quadrupole_coupling_size_MHz": 5.45, "highest_NQR_line_MHz": 1.59}, "O3": {"Vzz_1e21_V_per_m2": 7.61, "asymmetry": 0.21, "isotope": "17O", "quadrupole_coupling_size_MHz": 4.71, "highest_NQR_line_MHz": 1.4}, "O4": {"Vzz_1e21_V_per_m2": -10.4, "asymmetry": 0.58, "isotope": "17O", "quadrupole_coupling_size_MHz": 6.45, "highest_NQR_line_MHz": 1.83}}}, "ground_state": {"method": "r²SCAN+U", "program": "dft", "energy_above_hull_meV_per_atom": 0, "magnetic_order": "antiferromagnetic"}, "notes_on_the_results": {"notes": ["By Löwdin's projections, Cu's d orbitals hold 9.27 electrons, and dxy + dx²−y² − (dxz + dyz)/2 − dz² is −0.64, with z along the axis of Vzz. These counts move charge from anions to cations, so they compare only between sites with like neighbours, and to about 0.03 electron. A positive imbalance makes Vzz more positive, but uneven p orbitals, which aren't counted, often outweigh it.", "Where the asymmetry is near 1, Vzz's sign and axis say little.", "The remaining notes are on the crystal's structure and ground state.", "The electrons with a U may settle in several states, and this is the lowest that a search found in this cell."]}, "run_times": {"this_property": ["r²SCAN+U single point with electric field gradients (28 atoms, 96 k-points, spin-polarised): 86 s on 16 vCPUs (AMD EPYC).", "r²SCAN+U single point (28 atoms, 96 k-points, spin-polarised): 1.9 min on 16 vCPUs (AMD EPYC).", "Together these used 54 vCPU-minutes."]}}